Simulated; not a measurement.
{"formula": "Al3BC3", "space_group": "P6_3cm", "property": "point defect", "of": {"defect": "Al on B's site", "site": ["B", "4b", "1/3", "2/3", 0.2608]}, "method": {"name": "HSE06 supercell at one k-point, with the atoms held where r²SCAN left them after a search in PBEsol, and corrected for its size", "program": "VASP 6.6.1, with our DFT code for the band gap and the permittivities, and pydefect 0.10.1 for the correction"}, "notes": ["An electron that might trap itself beside it wasn't sought. This Al has its usual valence at a charge of 0, so at −2 the last electrons may be trapped on the host's atoms beside it. Only the nearest neighbours are listed, so longer bonds may be left out.", "The remaining notes are on the crystal's structure and ground state.", "The gap in r²SCAN is typically 20 to 30% too narrow, by our tests."], "caution": "Some of these results are doubtful; see the notes after them.", "structure": {"cell": {"a": 5.901, "c": 15.854}, "sites": [["Al", "2a", 0, 0, 0], ["Al", "4b", "1/3", "2/3", 0.0288], ["Al", "6c", 0.3201, 0, 0.1442], ["Al", "6c", 0.3474, 0, 0.8894], ["B", "2a", 0, 0, 0.2767], ["B", "4b", "1/3", "2/3", 0.2608], ["C", "2a", 0, 0, 0.186], ["C", "2a", 0, 0, 0.3665], ["C", "4b", "1/3", "2/3", 0.1702], ["C", "4b", "1/3", "2/3", 0.3512], ["C", "6c", 0.3331, 0, 0.0169]], "relaxed_in": "r²SCAN", "starting_structure": "a calculated one from the Alexandria database"}, "values": {"host_band_gap_eV": 2.58, "stable_charges": [0, -2], "transition_levels": [{"charges": "0/-2", "above_valence_band_eV": 2.03, "below_conduction_band_eV": 0.54}]}, "ground_state": {"method": "r²SCAN", "program": "our DFT code", "energy_above_hull_meV_per_atom": 0, "magnetic_order": "none"}, "notes_on_the_results": {"notes": ["Charges from +2 to −4 were calculated, in a supercell of 126 atoms whose images lie 10.2 Å apart. There, at one mean-value k-point, away from Γ, VASP relaxed 19 defect structures with PBEsol, and then, with r²SCAN, the best at each charge that the defect held. A relaxation stops, often at its first step in the second functional, once it is predicted to gain under 4 meV more in the first or 8 meV in the second, and that gain is counted. One that runs out of steps may have up to 50 meV left. The size correction (after Kumagai and Oba) uses a static permittivity of 8.8 to 16.7 by axis. Of two sites it is on the one that is lowest at a charge of 0, by 0.21 eV in PBEsol. Its other charges were started only there, and on another site its levels may differ.", "VASP then ran HSE06 on four of the defect's structures and on the perfect cell, with the atoms held. Those are the states that were stable in r²SCAN or might become so, and the hybrid hasn't tested any other charge. The valence-band top is the perfect cell's highest level, moved by r²SCAN's step from its k-point to the true top, and the gap of 2.6 eV is HSE06's by our DFT code.", "As the Fermi level rises through the gap, the defect's charge goes from 0 to −2. (0/−2) lies 2.03 eV above the valence-band top and 0.54 eV below the conduction-band bottom. It takes more than one electron at once (negative U), and there the charge −1 lies 0.11 eV higher. No positive state was found to be stable in the gap.", "Counting from the valence-band top, the study from r²SCAN's energies, in the same gap, has (0/−2) at 2.11 eV.", "At a charge of 0, it has 2 C at 1.77 Å, where B had 2 C at 1.43 Å. At a charge of −2, it has 2 C at 1.85 Å and 1 B at 2.24 Å, where B had 2 C at 1.43 Å, and lies 0.6 Å off the site.", "HSE06 often makes so wide a gap too narrow, by a few tenths of an eV or, in the widest, by over 2 eV, so levels may lie further from one edge or both than is given, and one just inside the true gap may be missed."], "on_the_method": {"known_error": "This sort of defect wasn't checked systematically, but donors' levels deeper than 0.1 eV were 0.3 eV from measured ones on average, and anion vacancies' 0.5 eV."}}, "run_times": {"this_property": ["Our DFT code, r²SCAN single point (42 atoms, 32 k-points): 20 s on 4 vCPUs (Intel Xeon).", "Our DFT code, HSE06 single point with band energies (42 atoms, 32 k-points, bands at 1 k-point): 2.8 min on 16 vCPUs (Intel Xeon).", "Our DFT code, r²SCAN single point with band energies (42 atoms, 50 k-points, bands at 4 k-points): 18 s on 16 vCPUs (Intel Xeon).", "Our DFT code, r²SCAN DFPT Γ-point phonons, permittivity and Born charges with their ground state (42 atoms, 50 k-points, further k-points of its own for the field's response): 4.0 min on 16 vCPUs (Intel Xeon).", "pydefect, finite-size charge corrections, 25 runs: 2 to 6 s each on 4 vCPUs (AMD EPYC), summing to 85 s.", "Its runs, timed or not, include those on the perfect crystal, and the semilocal search for the defect's structures."]}}